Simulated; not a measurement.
{"formula": "Zr4FeCo", "space_group": "I422", "property": "magnetic ground state among collinear orders", "method": {"name": "r²SCAN", "program": "dft", "known_error": "On metals of V to Ni other than oxides and halides in our tests, it told rightly whether a magnet has a net moment or is an antiferromagnet in 82 of 96, made strong magnets' net moments 14% too large on average, and gave moments to 13 of 22 that have no magnetic order. Its competing phases and elements may have used any of our builds. Put on one zero, their energies agreed within 0.13 meV per atom in nine of ten, but about one magnetic run in fifty ended in another state."}, "notes": ["The moments are spins alone, and a site's is that within a sphere whose radius is about 0.4 of its atom's shortest bond.", "r²SCAN puts the magnetic metals Cr, Fe and Co too low in energy beside many of their compounds, so one that has been made can seem unstable, most of all where that element is among its competing phases.", "Plain r²SCAN's moments in the antiferromagnetic metals that we tested were about right where the measured ones are large, but 1 to 2 μB too high where those are about 2 μB or less. Plain r²SCAN also gives moments, small or large, to many metals that have no magnetic order."], "caution": "Some of these results are doubtful; see the notes after them.", "structure": {"cell": {"a": 6.303, "c": 5.662}, "sites": [["Zr", "8j", 0.3238, 0.8238, 0.25], ["Fe", "2a", 0, 0, 0], ["Co", "2b", 0, 0, 0.5]], "relaxed_in": "r²SCAN", "starting_structure": "a calculated one from the Materials Project"}, "values": {"magnetic_order": "antiferromagnetic", "kind_of_order_is_decided_in_this_method": true, "net_moment_μB_per_formula_unit": 0.0, "site_moments_μB": {"Zr": [0.08, -0.08, 0.0], "Fe": [1.49, -1.49], "Co": [0.9, -0.9]}, "list_of_orders": [{"order": "the ground state's order (spins opposed in all of the Co–Fe pairs at 2.84 Å and half at 4.45 Å)", "energy_meV_per_magnetic_atom": -12.9}, {"order": "Co opposed to Fe (spins opposed in all of the Co–Fe pairs at 2.84 Å and all at 4.45 Å)", "energy_meV_per_magnetic_atom": 0}, {"order": "spins opposed in all of the Co–Fe pairs at 2.84 Å and none at 4.45 Å", "energy_meV_per_magnetic_atom": 7.2}, {"order": "spins opposed in half of the Co–Fe pairs at 2.84 Å and half at 4.45 Å (0.5 μB on Co)", "energy_meV_per_magnetic_atom": 16.7}]}, "ground_state": {"method": "r²SCAN", "program": "dft", "energy_above_hull_meV_per_atom": 81}, "notes_on_the_results": {"notes": ["By their coarse meshes of k-points, the list's energies can be several meV off.", "Spins are opposed in all of the Co–Fe pairs at 2.83 Å.", "This is the lowest state found from 14 collinear starts. The list's distances and energies, per Fe or Co atom, are from rougher runs with fewer k-points, on the structure relaxed from parallel spins. With the two compared states relaxed and with the full k-points, this state lies 41 meV per Fe or Co atom below parallel spins. The list leaves out further states, from +24 up.", "This order's structure is far from that of the state with which it's compared, and no relaxation from it ended with parallel spins, so their difference needn't be a coupling of the spins.", "In its magnetic order, a distortion strains the crystal by up to 0.2%, which is averaged out in the structure that is given."]}}